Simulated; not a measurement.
{"formula": "Cs2BiInBr6", "space_group": "P2_1/c", "property": "effective masses", "method": {"name": "r²SCAN+rVV10 without spin–orbit coupling or phonons, as the bare bands' conductivity masses, averaged over each edge's carriers at 300 K", "program": "The DFT code and BoltzTraP2 26.3.1", "known_error": "In our tests on two lead chalcogenides, of whose gaps spin–orbit coupling takes much, masses without it were about four times the measured ones or more."}, "notes": ["A carrier's mass is the harmonic mean over directions.", "The distance to the next band is the least at one k-point, among the states within 0.1 eV of the edge.", "The remaining notes are on the crystal's structure and ground state.", "The ground state's two gaps alone don't show whether spin–orbit coupling has inverted the bands.", "Without spin–orbit coupling, the gap in r²SCAN+rVV10 of a compound of Pb, Bi or Po can be far wider than the real one, as it is in PbTe and Bi₂Te₃.", "With spin–orbit coupling a gap in r²SCAN+rVV10 is usually too narrow, unless the bands are inverted, so it needn't be nearer the real one than the gap without."], "caution": "Some of these results are doubtful; see the notes after them.", "structure": {"cell": {"a": 7.873, "b": 8.494, "c": 14.175, "beta": 124.13}, "sites": [["Cs", "4e", 0.2213, 0.0694, 0.7479], ["Bi", "2a", 0, 0, 0], ["In", "2d", 0.5, 0, 0.5], ["Br", "4e", 0.1547, 0.2124, 0.4699], ["Br", "4e", 0.268, 0.685, 0.4676], ["Br", "4e", 0.301, 0.0045, 0.2412]], "relaxed_in": "r²SCAN+rVV10", "starting_structure": "a calculated one from the Alexandria database"}, "values": {"electron_mass_mₑ": 0.43, "electron_masses_by_direction_mₑ": {"at 12° from the normal to the bc plane": 0.37, "at 12° from c": 0.42, "along b": 0.53}, "electron_density_of_states_mass_mₑ": 0.5, "effective_density_of_conduction_states_at_300_K_per_cm3": 8.8e+18, "conduction_bottom_at": "Γ", "distance_to_the_next_conduction_band_eV": 0.02, "hole_mass_mₑ": 0.18, "hole_masses_by_direction_mₑ": {"normal to the ab plane": 0.15, "along a": 0.2, "along b": 0.2}, "hole_density_of_states_mass_mₑ": 0.17, "effective_density_of_valence_states_at_300_K_per_cm3": 1.7e+18, "valence_top_at": "Γ", "distance_to_the_next_valence_band_eV": 0.43}, "ground_state": {"method": "r²SCAN+rVV10", "program": "dft", "energy_above_hull_meV_per_atom": 66, "magnetic_order": "none"}, "notes_on_the_results": {"notes": ["Spin–orbit coupling, which is left out, takes much of HSE06's gap, so the real masses may be far from these, and even several times lighter."]}, "run_times": {"this_property": ["r²SCAN+rVV10 single point with band energies, 6 runs (20 atoms, 12 k-points): from 7 s (bands at 25 k-points) to 62 s (bands at 320 k-points) on 16 vCPUs (AMD EPYC), summing to 3.1 min.", "BoltzTraP2, band interpolation and Boltzmann transport (20 atoms, 5 bands, 678 irreducible k-points): 9 s on 4 vCPUs (Intel Xeon).", "Together these used 51 vCPU-minutes."]}}